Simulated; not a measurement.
{"formula": "Ca2Rh3O8", "space_group": "C2/m", "property": "Bader charges", "method": {"name": "r²SCAN, with Bader's analysis of the density", "program": "our DFT code", "known_error": "In our tests on over 100 crystals, our DFT code's and VASP's mean charges of an element differed by 0.01 e in the median, and by about 0.3 e at most, in perchlorates, where our DFT code's match a calculation with all the electrons."}, "notes": ["Sites are numbered by element in the order of the structure's list, and are given only where an element's atoms differ by 0.05 e or more.", "A Bader charge is not an oxidation state: in a salt it's usually smaller, and in an alloy it also counts how the atoms share the space.", "Our own script averages the atoms' charges, and gives any maximum of the density on a bond between two like atoms of a non-metal or metalloid to those atoms.", "The remaining notes are on the crystal's structure and ground state.", "r²SCAN can choose the wrong magnetic order, or give one to a crystal that really has none."], "caution": "The crystal's structure or ground state is in some doubt; see the notes after the results.", "structure": {"cell": {"a": 10.984, "b": 6.149, "c": 5.197, "beta": 110.42}, "sites": [["Ca", "4i", 0.2751, 0, 0.8369], ["Rh", "2a", 0, 0, 0], ["Rh", "4h", 0, 0.2564, 0.5], ["O", "4i", 0.0999, 0, 0.4137], ["O", "4i", 0.3992, 0, 0.5564], ["O", "8j", 0.1052, 0.2226, 0.8966]], "relaxed_in": "r²SCAN", "starting_structure": "a calculated one from the Alexandria database"}, "values": {"mean_charges_e": {"Ca": 1.63, "Rh": 1.6, "O": -1.01}, "charges_of_unlike_sites_e": {"O1": -1.01, "O2": -0.91, "O3": -1.06}, "mean_basin_volumes_Å3": {"Ca": 12.5, "Rh": 11.3, "O": 13.2}}, "ground_state": {"method": "r²SCAN", "program": "our DFT code", "energy_above_hull_meV_per_atom": 17, "magnetic_order": "antiferromagnetic"}, "notes_on_the_results": {"notes": ["The remaining notes are on the crystal's structure and ground state.", "In its magnetic order, a distortion strains the crystal by up to 0.3% and shifts atoms by up to 0.01 Å, which is averaged out in the structure that is given.", "Without a U, the gap in r²SCAN of a compound with moments on an open d shell can be several times too narrow.", "The ground state leaves out spin–orbit coupling, which is strong on Rh, and can change or remove the moments, and with them the order and any gap."]}, "run_times": {"this_property": ["Our DFT code, r²SCAN single point with Bader charges (26 atoms, 256 k-points, spin-polarised): 97 s on 16 vCPUs (AMD EPYC)."]}}